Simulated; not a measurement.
{"property": "cleavage", "host": "HfB2", "host_structure": "AlB2-type", "plane": "(1 1 -2 0)", "series": ["The cleavage of AlB2-type HfB2", "The cleavage of AlB2-type crystals on (1 1 -2 0)"], "definition": "The work of separation is the energy to part the crystal at a cut, per unit area, and so is the sum of the two new faces' energies. The rigid one moves the two sides apart with no atom relaxed, and the traction is its slope with the opening. The cut is the one with the lowest relaxed work that was found in the plane's own cell, and the lowest work also counts any wider cell that was searched. Griffith's toughness is the stress intensity at which a sharp mode-I crack on this plane releases the lowest work, by anisotropic elasticity in plane strain. It is given as a range over the directions of the crack's front. It leaves out lattice trapping and plastic flow, so a ductile metal's real toughness is far higher. The z axis is the plane's normal, so a slab's upper face is (1 1 -2 0).", "method": "r²SCAN in VASP 6.6.1 (a patched build), on 30 atoms that are 15.7 Å thick, in a cell of 3.48 × 5.43 Å, with about 12.5 Å of vacuum once they're apart. The learned potential PET-MAD ranked 3 cuts of the plane's own cell, and searched the lowest for other forms, in 36 relaxations from shakes and bursts of heat. It searched 3 doubled cells likewise, for reconstructions and stepped cuts, in 301 more. r²SCAN then relaxed the starts that are listed, and every value and structure here is DFT's. No atom was added or removed, and a reconstruction of a longer period would be missed. Proposed forms in which a layer peels off were left out, since in a metastable crystal they begin another phase. So were clean faces on which the search's heat or hard shakes had put an atom on another element's site, or sunk one metal below another, which takes diffusion. The slab's middle, with 6 of its atoms, was held as in the crystal. The rest was relaxed on 48 k-points, and the energy is on 128 k-points, with Methfessel–Paxton smearing of 0.2 eV and, where its faces differ, a dipole correction. A relaxation had that only if the slab has a gap and its two vacuum levels differ by over 1 eV. The closed cell has the same points in the plane, and its cut was opened by lengthening its third vector, with fewer points along that as it opens, which can move the curve's tail by up to 3% of the work. All values are from plane waves to 600 eV and the PAW datasets Hf_sv_GW and B_GW. Stresses were corrected for the basis's Pulay stress. Moments, parallel on each face, were tried on any d elements among the atoms that lose bonds. A magnetic state is given if it's over 4 meV lower, so where moments are just setting in, a traction can be too high by a few per cent of the peak. PBEsol, RPBE and r²SCAN+rVV10 repeated the key energies, and the traction at r²SCAN's peak, as single points on its structures, strained to their own lattices, but for r²SCAN+rVV10, which is on r²SCAN's. The other functionals had the starting moments of r²SCAN's magnetic states, and tried no others. Bader's charges are from critic2. Neighbours are listed out to 2.21 Å, or to 1.22 times the nearest one's distance if that is more, and gaps are those on the k-mesh. There is no spin–orbit coupling, zero-point motion or temperature.", "known_errors": "The main method missed its check against published measurements, most of them taken from abstracts or at second hand: Griffith's toughness was off by 64% (1.3 MPa√m) at the median of 12 measured planes of metallic crystals, and too low in 9, as plastic flow adds to the real one, and the order was right in 60% of the pairs whose measurements differ by over 30%. The plane of lowest toughness was one that is seen to cleave most readily in 36 of 47 crystals. In a sample of planes, a finer k-mesh or a thicker slab moved the work by under 1%, but by 3% where a face reconstructs deeply. Single points in a second code, our DFT code, on the same structures gave most works within 2%, and all within about 4%. With dispersion a slab still attracts its images: twice the vacuum raised such functionals' works by up to 0.013 J/m², which is 3% of a layered crystal's. A harder search of the wider cells was then added wherever a wider form competes, except in metallic elements, but such a plane may have a still lower one. The traction is that of the cut of the lowest rigid work, and on the learned potential another cut's peak is over 10% lower in 4% of planes.", "doubts": ["Some of these results are doubtful; see the notes after them."], "rigid_work_of_separation_J_per_m2": {"r2SCAN": 7.78, "PBEsol": 8.2, "RPBE": 6.95, "r2SCAN+rVV10": 8.38}, "relaxed_work_of_separation_J_per_m2": {"r2SCAN": 7.54, "PBEsol": 7.98, "RPBE": 6.73, "r2SCAN+rVV10": 8.15}, "relaxed_work_of_separation_in_a_wider_cell_J_per_m2": {"r2SCAN": 7.24, "PBEsol": 7.69, "RPBE": 6.44, "r2SCAN+rVV10": 7.86}, "agreement_on_the_lowest_work": "The methods span 1.42 J/m², or 19% of their mean size.", "peak_traction_GPa": {"r2SCAN": 60.8, "PBEsol": 62.3, "RPBE": 55.8, "r2SCAN+rVV10": 62.0}, "agreement_on_the_traction": "The methods span 6.5 GPa, or 11% of their mean size.", "opening_at_the_peak_r2SCAN_ang": 0.6, "Griffith_toughness_r2SCAN_MPa_sqrt_m": [2.07, 2.11], "stiffness_along_the_normal_r2SCAN_GPa": 623, "cut": {"bonds_broken_in_the_cell": "2 B–B of 1.81 Å, 8 Hf–B of 2.51 Å", "outermost_atoms": "1 Hf + 2 B on both faces", "gap_between_its_atomic_planes_ang": 1.57, "bonds_broken_per_nm2": 52.9, "rigid_work_per_broken_bond_r2SCAN_eV": 0.92}, "perfect_crystal_r2SCAN": {"space_group": "P6/mmm (191)", "conventional_cell_to_which_the_indices_refer": {"a_ang": 3.136, "c_ang": 3.482, "gamma": 120.0}, "atoms": [{"element": "Hf", "neighbours_ang": "12 B at 2.512", "bader_charge_e": 1.64}, {"element": "B", "neighbours_ang": "3 B at 1.811", "bader_charge_e": -0.82}]}, "rigid_opening_r2SCAN": {"columns": ["opening_ang", "energy_J_per_m2", "traction_GPa"], "rows": ["0 | 0.0 | -0.03", "0.15 | 0.264 | 32.4", "0.3 | 0.901 | 50.6", "0.45 | 1.731 | 58.9", "0.6 | 2.635 | 60.8", "0.8 | 3.823 | 57.3", "1.05 | 5.096 | 42.6", "1.4 | 6.162 | 21.3", "1.9 | 6.925 | 10.9", "2.6 | 7.44 | 4.68", "3.6 | 7.703 | 1.24", "apart | 7.783 | –"]}, "starts_on_the_coarser_mesh_r2SCAN": [{"start": "the rigid cut", "work_J_per_m2": 7.55}, {"start": "a trial of moments", "work_J_per_m2": 7.54, "ended": "as the one given"}, {"start": "a shake of the best", "work_J_per_m2": 7.54}, {"start": "ZrB2's lowest form", "cells": 2, "cut": "another, which is stepped", "work_J_per_m2": 7.25}, {"start": "a trial of moments", "cells": 2, "cut": "another, which is stepped", "work_J_per_m2": 7.24, "ended": "as the one given"}], "relaxed_slab_r2SCAN": {"work_function_eV": 4.35, "moment_muB_per_cell": 0.7, "outermost_atoms_of_either_face": [{"element": "Hf", "depth_ang": 0.0, "moved_outwards_ang": 0.06, "moved_sideways_ang": 0.0, "neighbours_ang": "4 B at 2.528, 4 B at 2.545", "bader_charge_e": 1.67, "moment_muB": 0.07}, {"element": "B", "depth_ang": 0.12, "moved_outwards_ang": -0.05, "moved_sideways_ang": 0.04, "neighbours_ang": "1 B at 1.726, 1 B at 1.767", "bader_charge_e": -0.83, "moment_muB": 0.05}, {"element": "Hf", "depth_ang": 1.59, "moved_outwards_ang": 0.04, "moved_sideways_ang": 0.0, "neighbours_ang": "4 B at 2.437, 4 B at 2.520, 4 B at 2.538", "bader_charge_e": 1.68, "moment_muB": 0.0}, {"element": "B", "depth_ang": 1.6, "moved_outwards_ang": 0.03, "moved_sideways_ang": 0.01, "neighbours_ang": "1 B at 1.767, 1 B at 1.789, 1 B at 1.836", "bader_charge_e": -0.82, "moment_muB": 0.01}], "structure": {"cell_ang": [[3.482, 0.0, 0.0], [0.0, 5.432, 0.0], [0.0, 0.0, 26.6]], "atoms_ang": ["Hf 0.000 2.716 6.189", "B -1.741 0.863 6.304", "B -1.741 -0.863 6.304", "Hf 0.000 5.432 7.774", "B -1.741 3.611 7.788", "B -1.741 1.821 7.788", "Hf 0.000 8.148 9.388", "B -1.741 6.340 9.381", "B -1.741 4.524 9.381", "Hf 0.000 10.864 10.967", "B -1.741 9.054 10.949", "B -1.741 7.242 10.949", "Hf 0.000 13.580 12.522", "B -1.741 11.769 12.522", "B -1.741 9.959 12.522", "Hf 0.000 16.296 14.090", "B -1.741 14.485 14.090", "B -1.741 12.675 14.090", "Hf 0.000 19.012 15.646", "B -1.741 17.202 15.664", "B -1.741 15.390 15.664", "Hf 0.000 21.728 17.225", "B -1.741 19.920 17.231", "B -1.741 18.104 17.231", "Hf 0.000 24.444 18.839", "B -1.741 22.623 18.824", "B -1.741 20.833 18.824", "Hf 0.000 27.160 20.424", "B -1.741 25.307 20.309", "B -1.741 23.581 20.309"]}}, "slab_in_the_wider_cell_r2SCAN": {"cell": "5.43 × 6.96 Å", "sort": "a stepped cut, which shares the atoms otherwise between the sides", "work_function_eV": {"upper_face": 3.78, "lower_face": 3.56}, "moment_muB_per_cell": 0.6, "outermost_atoms_of_the_upper_face": [{"element": "B", "depth_ang": 0.0, "neighbours_ang": "1 B at 1.584, 2 B at 1.669", "bader_charge_e": -0.36, "moment_muB": 0.0}, {"element": "Hf", "depth_ang": 0.83, "neighbours_ang": "4 B at 2.533, 4 B at 2.577, 4 B at 2.949", "bader_charge_e": 1.78, "moment_muB": 0.0}, {"element": "Hf", "depth_ang": 0.9, "neighbours_ang": "4 B at 2.457, 4 B at 2.506", "bader_charge_e": 1.65, "moment_muB": 0.0}, {"element": "B", "depth_ang": 0.95, "neighbours_ang": "1 B at 1.669, 1 B at 1.767, 1 B at 1.804", "bader_charge_e": -0.71, "moment_muB": 0.0}, {"element": "B", "depth_ang": 2.45, "neighbours_ang": "1 B at 1.767, 1 B at 1.788, 1 B at 1.832", "bader_charge_e": -0.8, "moment_muB": 0.0}], "outermost_atoms_of_the_lower_face": [{"element": "Hf", "depth_ang": 0.0, "neighbours_ang": "4 B at 2.439, 2 B at 2.553", "bader_charge_e": 1.43, "moment_muB": 0.15}, {"element": "B", "depth_ang": 0.04, "neighbours_ang": "2 B at 1.793", "bader_charge_e": -0.98, "moment_muB": 0.0}, {"element": "B", "depth_ang": 1.51, "neighbours_ang": "1 B at 1.780, 1 B at 1.840", "bader_charge_e": -1.21, "moment_muB": -0.01}, {"element": "Hf", "depth_ang": 1.52, "neighbours_ang": "2 B at 2.451, 6 B at 2.522, 2 B at 2.535", "bader_charge_e": 1.63, "moment_muB": 0.01}, {"element": "B", "depth_ang": 1.58, "neighbours_ang": "2 B at 1.793, 1 B at 1.801", "bader_charge_e": -0.84, "moment_muB": 0.0}], "structure": {"cell_ang": [[0.0, 5.432, 0.0], [-6.965, 0.0, 0.0], [0.0, 0.0, 28.019]], "atoms_ang": ["Hf -0.116 -5.432 6.199", "B -1.743 -1.822 6.236", "B -1.743 -3.610 6.236", "Hf 3.596 -5.432 6.198", "B 1.740 -4.542 7.709", "B 1.740 -6.322 7.709", "Hf -0.006 -8.148 7.716", "B -1.742 -4.537 7.776", "B -1.742 -6.327 7.776", "Hf 3.485 -8.148 7.717", "B 1.741 -7.247 9.300", "B 1.741 -9.049 9.300", "Hf 0.010 -10.864 9.317", "B -1.742 -7.242 9.327", "B -1.742 -9.054 9.327", "Hf 3.470 -10.864 9.319", "B 1.741 -9.958 10.888", "B 1.741 -11.770 10.888", "Hf 0.004 -13.580 10.890", "B -1.742 -9.958 10.897", "B -1.742 -11.770 10.897", "Hf 3.478 -13.580 10.887", "B 1.741 -12.675 12.460", "B 1.741 -14.485 12.460", "Hf 0.000 -16.296 12.460", "B -1.741 -12.675 12.460", "B -1.741 -14.485 12.460", "Hf 3.482 -16.296 12.460", "B 1.741 -15.391 14.028", "B 1.741 -17.201 14.028", "Hf 0.000 -19.012 14.028", "B -1.741 -15.391 14.028", "B -1.741 -17.201 14.028", "Hf 3.482 -19.012 14.028", "B 1.741 -18.107 15.596", "B 1.741 -19.917 15.596", "Hf 0.000 -21.728 15.596", "B -1.741 -18.107 15.596", "B -1.741 -19.917 15.596", "Hf 3.482 -21.728 15.596", "B 1.736 -20.818 17.158", "B 1.736 -22.638 17.158", "Hf 0.001 -24.444 17.164", "B -1.735 -20.819 17.159", "B -1.735 -22.637 17.159", "Hf 3.482 -24.444 17.190", "B 1.728 -23.550 18.746", "B 1.728 -25.338 18.746", "Hf 0.001 -27.160 18.749", "B -1.726 -23.550 18.747", "B -1.726 -25.338 18.747", "Hf 3.484 -27.160 18.745", "B -0.791 -27.160 21.201", "B 1.827 -26.258 20.252", "Hf 0.001 -29.876 20.369", "B -1.825 -26.258 20.251", "B -1.825 -28.062 20.251", "Hf 3.484 -29.876 20.296", "B 1.827 -28.062 20.252", "B 0.792 -32.592 21.200"]}}, "notes_on_the_results": {"doubts": ["From either of two starts, a single point for PBEsol's value kept under half the moments of the state that it repeats, so it may be another magnetic state's.", "From either of two starts, a single point for RPBE's value kept under half the moments of the state that it repeats, so it may be another magnetic state's.", "r²SCAN gave the host's atoms at the faces moments of up to 0.15 μB, though the crystal isn't a magnet. It tends to overstate metals' magnetism."]}, "run_times": ["r²SCAN relaxation of the crystal, in VASP (3 atoms): 289 s on 16 vCPUs (AMD EPYC).", "a search of cuts and their faces on the learned potential PET-MAD (30 atoms): 100 s on 16 vCPUs (Intel Xeon).", "r²SCAN relaxation of a slab, in VASP, 5 runs (30 to 60 atoms): 896 to 9,079 s each on 32 vCPUs (AMD EPYC).", "r²SCAN relaxation of a slab, from a shake, in VASP (30 atoms): 2,811 s on 32 vCPUs (AMD EPYC).", "r²SCAN single point of the closed cell, in VASP (30 atoms): 430 s on 32 vCPUs (AMD EPYC).", "r²SCAN single point of a slab, in VASP, 4 runs (30 to 60 atoms): 1,060 to 9,059 s each on 32 vCPUs (AMD EPYC, Intel Xeon).", "r²SCAN single point of a partly opened cut, in VASP, 10 runs (30 atoms): 409 to 1,191 s each on 32 vCPUs (AMD EPYC, Intel Xeon).", "PBEsol relaxation of the crystal, in VASP (3 atoms): 40 s on 16 vCPUs (AMD EPYC).", "PBEsol single point of the closed cell, in VASP (30 atoms): 276 s on 32 vCPUs (AMD EPYC).", "PBEsol single point of a slab, in VASP, 7 runs (30 to 60 atoms): 249 to 5,232 s each on 32 vCPUs (AMD EPYC).", "PBEsol single point of a partly opened cut, in VASP (30 atoms): 228 s on 32 vCPUs (Intel Xeon).", "RPBE relaxation of the crystal, in VASP (3 atoms): 40 s on 16 vCPUs (AMD EPYC).", "RPBE single point of the closed cell, in VASP (30 atoms): 224 s on 32 vCPUs (AMD EPYC).", "RPBE single point of a slab, in VASP, 6 runs (30 to 60 atoms): 380 to 5,322 s each on 32 vCPUs (AMD EPYC, Intel Xeon).", "RPBE single point of a partly opened cut, in VASP (30 atoms): 378 s on 32 vCPUs (AMD EPYC).", "r²SCAN+rVV10 single point of the closed cell, in VASP (30 atoms): 527 s on 32 vCPUs (Intel Xeon).", "r²SCAN+rVV10 single point of a slab, in VASP, 4 runs (30 to 60 atoms): 537 to 13,764 s each on 32 vCPUs (AMD EPYC, Intel Xeon).", "r²SCAN+rVV10 single point of a partly opened cut, in VASP (30 atoms): 1,181 s on 32 vCPUs (AMD EPYC).", "a search of faces in a wider cell on the learned potential PET-MAD, 3 runs (60 atoms): 346 to 389 s each on 16 vCPUs (Intel Xeon).", "r²SCAN phonons and stiffness of the unstrained crystal, in VASP (24 atoms): 885 s on 32 vCPUs (AMD EPYC)."]}